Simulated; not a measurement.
{"formula": "NaCuZr2F11", "space_group": "P-1", "property": "refractive index and optical absorption", "method": {"name": "r²SCAN by independent particles, moved to HSE06's gap, without excitons, local fields, phonons or spin–orbit coupling", "program": "dft", "known_error": "We have no test on magnets, and in our tests on 54 other crystals with direct gaps over 1.2 eV, it missed the refractive index measured below the gap by 3% on average."}, "notes": ["The onsets share the error of HSE06's gap. In our tests on 44 magnetic insulators of 3d metals, HSE06 missed the measured gap, mostly an edge of absorption, by 0.7 eV on average, and was usually too wide.", "The remaining notes are on the crystal's structure and ground state.", "r²SCAN can choose the wrong magnetic order, or give one to a crystal that really has none."], "caution": "Some of these results are doubtful; see the notes after them.", "values": {"refractive_index_at_long_wavelengths": 1.45, "electronic_permittivity": 2.1, "refractive_index_at_589_nm": 1.46, "refractive_index_at_589_nm_by_polarisation": {"at 52° from c": 1.44, "at 35° from b": 1.46, "at 14° from a": 1.47}, "birefringence_at_long_wavelengths": 0.033, "birefringence_at_589_nm": 0.034, "abbe_number": 93, "onset_of_direct_absorption_at_1_per_μm_eV": 5.1, "onset_above_band_gap_eV": 0.01, "onset_of_direct_absorption_at_10_per_μm_eV": 8.67, "direct_absorption_at_589_nm_per_μm": 0, "efficiency_of_an_ideal_solar_cell_0.5_μm_thick_by_direct_absorption_percent": 0.0}, "structure": {"cell": {"a": 5.426, "b": 5.776, "c": 7.657, "alpha": 110.5, "beta": 96.31, "gamma": 106.27}, "sites": [["Na", "1a", 0, 0, 0], ["Cu", "1g", 0, 0.5, 0.5], ["Zr", "2i", 0.4853, 0.2679, 0.7636], ["F", "1f", 0.5, 0, 0.5], ["F", "2i", 0.1997, 0.9326, 0.7226], ["F", "2i", 0.2013, 0.3802, 0.6512], ["F", "2i", 0.2542, 0.5098, 0.3481], ["F", "2i", 0.2247, 0.8011, 0.1145], ["F", "2i", 0.3612, 0.3316, 0.0294]], "relaxed_in": "r²SCAN", "starting_structure": "a calculated one from the Materials Project"}, "ground_state": {"method": "r²SCAN", "program": "dft", "energy_above_hull_meV_per_atom": 13, "magnetic_order": "ferromagnetic", "kind_of_order_is_decided_in_this_method": false}, "notes_on_the_results": {"notes": ["Every transition is moved up by 3.51 eV, which makes the least direct gap 5.10 eV, as in HSE06. That is also its band gap, to within 0.02 eV.", "The transition across r²SCAN's least direct gap, at Γ, is forbidden or nearly so: its Kane energy 2|p|²/m is under 0.01 eV. No transition at that point up to 3.0 eV higher has a mean Kane energy of 1 eV.", "Some polarisation reaches 1 per μm at 5.10 eV, but from 5.25 to 7.74 eV none does, and only at 8.61 eV do they all. The first polarisation lies at 52° from b and the last at 46° from b, 50° apart. In between, the strongest absorption falls back to 0.00 per μm, at 5.39 eV.", "Up to 12 eV, the mean ε₂, smoothed, has peaks of 0.52 at 8.9 eV, 0.59 at 10.5 eV and 2.5 at 11.7 eV.", "The shift exceeds the gap that it corrects, so the strength of the absorption near the edge is uncertain. Where that absorption is strong, the index is uncertain too, even at long wavelengths. In a magnet one shift for all transitions is crude, and those within an ion's own shell, which colour many such crystals, are missing.", "A weaker band lies below the main absorption, and the onset at 1 per μm may be either's.", "The remaining notes are on the crystal's structure and ground state.", "The magnetic order is undecided, since the lowest states are too close to rank with confidence.", "Without a U, the gap in r²SCAN of a compound with moments on an open d shell can be several times too narrow."]}, "run_times": {"this_property": ["HSE06 single point with band energies (15 atoms, 45 k-points, bands at 8 k-points, spin-polarised): 71 s on 16 vCPUs (AMD EPYC).", "r²SCAN single point with independent-particle optics, 2 runs (15 atoms, 240 k-points, spin-polarised): 74 s (1 k-point for the optics, 32 empty bands) and 16 min (56 empty bands) on 16 vCPUs (AMD EPYC).", "Together these used 4.9 vCPU-hours."]}}